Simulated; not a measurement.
{"formula": "La2MnAlO6", "space_group": "P4/mmm", "property": "magnetocrystalline anisotropy and orbital moments", "method": {"name": "r²SCAN with spin–orbit coupling, by second variation with a local stand-in for r²SCAN's exchange–correlation kernel in the spins' response", "program": "dft", "known_error": "On 20 ferromagnetic metals in our tests, given their measured structures and orders, it had the measured easy direction for 15 and the anisotropy constant within a factor of two for 10, but another order can reverse its sign."}, "notes": ["These values belong to the calculated collinear order, which may well not be the real one, and another order would have others.", "The finest k-mesh has 1,600 points, with 130 empty bands and a smearing of 0.1 eV.", "An element's sites are numbered as they come in the structure.", "The remaining notes are on the crystal's structure and ground state.", "r²SCAN+U can choose the wrong magnetic order, or give one to a crystal that really has none."], "caution": "The crystal's structure or ground state is in some doubt; see the notes after the results.", "structure": {"cell": {"a": 3.844, "c": 7.72}, "sites": [["La", "2g", 0, 0, 0.2537], ["Mn", "1c", 0.5, 0.5, 0], ["Al", "1d", 0.5, 0.5, 0.5], ["O", "2e", 0, 0.5, 0.5], ["O", "2f", 0, 0.5, 0], ["O", "2h", 0.5, 0.5, 0.2598]], "relaxed_in": "r²SCAN+U (U = 1.7 eV on Mn)", "starting_structure": "a calculated one from the Alexandria database"}, "values": {"anisotropy_constant_MJ_per_m3": null}, "ground_state": {"method": "r²SCAN+U", "program": "dft", "energy_above_hull_meV_per_atom": 46, "magnetic_order": "antiferromagnetic", "kind_of_order_is_decided_in_this_method": false}, "notes_on_the_results": {"notes": ["None of the figures below is given as a value, since it is an oxide or a halide that comes out as a metal, which is often false and then spoils the anisotropy.", "Spin–orbit coupling is added to the collinear state by second variation. In r²SCAN the spin moments within atomic spheres are Mn ±3.29, O2 ±0.05, O3 ±0.03 μB. This calculation leaves out the U, so its moments and gap differ from the ground state's.", "The easy axis comes out as c. Spins at right angles to it, along a, cost 0.082 meV per magnetic atom more, so K = 0.115 MJ/m³, to within about 0.010 from the k-points and their smearing.", "Orbital moments within atomic spheres, in second variation, with the spins along c and then along a, and positive where parallel to the atom's spin: Mn −0.012 and −0.010 μB.", "In the calculated order, spins are parallel out to 7.69 Å, and opposed in all of the Mn–Mn pairs at 7.72 Å and in none at 8.60 Å. The real crystal's pattern can be another.", "The remaining notes are on the crystal's structure and ground state.", "The magnetic order is undecided, since the lowest states are too close to rank with confidence.", "The Mn ions lie on a symmetry axis and, by a rough count from the net moment, may have their d level partly filled, and no run started from a Jahn–Teller distortion that alternates from ion to ion. So r²SCAN+U could have missed a gap that needs such a distortion, or an order of the orbitals or charges.", "The crystal comes out as a metal with its U, which suits insulators: a U favours moments, and an order of charges or orbitals that would open a gap can be missed."]}, "run_times": {"this_property": ["r²SCAN single point with force-theorem magnetic anisotropy, 2 runs (20 atoms, 200 k-points, spin-polarised): 38 s and 1.7 min (1,600-point k-mesh for the non-self-consistent bands) on 16 vCPUs (AMD EPYC).", "pymatgen, Ewald sums of magnetic dipoles: 1 s on 4 vCPUs (AMD EPYC).", "Together these used 37 vCPU-minutes."]}}